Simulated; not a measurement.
{"formula": "NaCdVO4", "space_group": "Cmcm", "property": "electronic permittivity and Born charges", "method": {"name": "HSE06 perturbation theory, with the ions held, on the structure from r²SCAN", "program": "dft", "known_error": "In our tests of HSE06 on 19 crystals without moments, the electronic permittivity was typically 2% from the measured one, and at worst 35% too low."}, "notes": ["The indices and the reflectance, at normal incidence, hold well below the gap and above the vibrations, and the polarisability is by Clausius and Mossotti's relation. A single permittivity is a mean over directions, and the single index and the reflectance follow from the mean electronic permittivity. The principal indices are listed lowest first, and the birefringence is their spread.", "Tensors have x along a and y in the plane of a and b, and a Born tensor is that of the atom at its site's listed position, with a row for each direction of the field. An element's sites are numbered in the structure's order.", "The structure's stability wasn't tested in HSE06.", "The remaining notes are on the crystal's structure and ground state.", "In a chromate or an alkali metal's vanadate, the gap in r²SCAN can be too wide, as four were by 15 to 23% in our tests."], "caution": "The crystal's structure or ground state is in some doubt; see the notes after the results.", "structure": {"cell": {"a": 5.828, "b": 9.129, "c": 7.034}, "sites": [["Na", "4c", 0, 0.3174, 0.25], ["Cd", "4a", 0, 0, 0], ["V", "4c", 0, 0.6498, 0.25], ["O", "8f", 0, 0.2423, 0.5562], ["O", "8g", 0.242, 0.5373, 0.25]], "relaxed_in": "r²SCAN", "starting_structure": "a calculated one from the Materials Project"}, "values": {"electronic_permittivity": 3.46, "refractive_index": 1.86, "principal_refractive_indices": [1.828, 1.874, 1.876], "birefringence": 0.048, "reflectance_below_the_gap": 0.09, "electronic_polarisability_Å3_per_formula_unit": 10.1, "electronic_permittivity_tensor": [[3.52, 0, 0], [0, 3.51, 0], [0, 0, 3.34]], "born_charges_e": [{"site": "Na", "mean": 1.13, "tensor": [[1.07, 0, 0], [0, 1.13, 0], [0, 0, 1.2]]}, {"site": "Cd", "mean": 2.74, "tensor": [[2.82, 0, 0], [0, 2.81, 0.7], [0, -0.55, 2.58]]}, {"site": "V", "mean": 3.69, "tensor": [[3.83, 0, 0], [0, 3.83, 0], [0, 0, 3.4]]}, {"site": "O1", "mean": -1.74, "tensor": [[-0.84, 0, 0], [0, -2.06, -1.13], [0, -1.28, -2.32]]}, {"site": "O2", "mean": -2.04, "tensor": [[-3.02, 1.28, 0], [1.23, -1.82, 0], [0, 0, -1.27]]}]}, "ground_state": {"method": "r²SCAN", "program": "dft", "energy_above_hull_meV_per_atom": 0, "magnetic_order": "none"}, "notes_on_the_results": {"notes": ["The remaining notes are on the crystal's structure and ground state.", "Learned potentials relaxed some other structures of this formula and put them higher, and DFT didn't calculate them, so one may still be lower."]}, "run_times": {"this_property": ["HSE06 single point (14 atoms, 16 k-points): 11 s on 16 vCPUs (AMD EPYC).", "HSE06 DFPT permittivity and Born charges with their ground state (14 atoms, 16 k-points, further k-points of its own for the field's response): 47 s on 16 vCPUs (AMD EPYC).", "Together these used 15 vCPU-minutes."]}}